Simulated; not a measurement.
{"material": "amorphous SiO₂/largely crystalline HfO₂ with an oxide layer of Ce, at 10.9×10¹⁴ cations/cm²", "family": "thinner and thicker dipole layers between amorphous silica and largely crystalline hafnia", "design": {"dopant": "Ce", "codopant": null, "share": 50, "cations": 12}, "added_cations_1e14_per_cm2": {"Ce": 10.88}, "method": "Learned potentials made this structure. NEP89 quenched the two films, and PET-MAD relaxed them, and then, with every mass set to 25 u, melted the middle of the stack at 5000 K, held it at 3200 K for 4.5 ps, cooled it to 1400 K in 9 ps and then to 100 K, and relaxed it. r²SCAN at 500 eV (PAW, Γ point, dipole correction) then relaxed it for up to 12 steps, towards 0.12 eV/Å. Atoms tagged 0 stayed where the potentials put them, and those tagged 2 moved as one body. The undoped stacks' and crystalline oxides' values were calculated beforehand in the DFT code, with the same PAW files. A threshold shift is the vacuum step of a blank, which is the same stack with a layer of HfO₂, less this stack's. The blank's layer has as many cations as this one. What HSE06 adds to the blank is taken from a blank with eight. No cell was tested for whether bonds still join the silica to the hafnia.", "check_against_measurements": "At this dose the method failed its check. With La, Al and Y, mean shifts from the blank were 0.37 V off, where predicting no shift gives 0.29, though the three came out in the measured order. From the stack with no layer, which wasn't the check's zero, they were 0.20 V off. The measured values were interpolated or scaled from other doses, and the other elements and quantities are unchecked at this one. No measured shift was compared for Ce.", "limits": "There is no silicon channel, gate metal or fixed charge, and the layer was put at the interface by hand. The potentials have no explicit long-range electrostatics. PET-MAD's energies favour large dipoles more than r²SCAN's do, so it probably exaggerates differences between layers. The slab's free faces can set its gap. The melt's height is fixed by an assumed volume for each oxide, which the added thickness mostly repeats.", "note": "This is one small glass. Its step scatters from glass to glass by 0.6 to 1.2 V, depending on the layer, so only the mean of many is a prediction. A state's shares are as the DFT code divides it among the atoms, and another division would give other shares.", "zero_of_the_shifts": "The blank only adds HfO₂ to HfO₂, which should shift nothing, yet its vacuum step lies 0.41 ± 0.05 V from that of the stack with no layer, for an unknown cause. So the zero of these shifts is unsure by about that much, and those from the blank were mostly more negative than the measured ones.", "threshold_shift_of_all_cells_V": {"mean": -0.742, "standard_error": 0.063, "cells": 125, "mean_from_the_stack_with_no_layer": -0.341}, "r2SCAN": {"vacuum_step_hafnia_less_silica_eV": -0.828, "slab_gap_eV": 1.686, "highest_filled_state_shares": {"O": 0.95, "Si": 0.0, "Hf": 0.05, "Ce": 0.0}, "lowest_empty_state_shares": {"O": 0.04, "Si": 0.0, "Hf": 0.0, "Ce": 0.96}, "threshold_shift_V": -1.164, "largest_force_left_eV_per_angstrom": 0.344, "dopants": {"Ce": {"effective_coordination_number": 5.09, "oxygen_bond_angstrom": 2.228, "share_of_its_oxygens_on_Si": 0.33, "share_of_its_oxygens_on_Hf": 0.28}}, "Si_O_Si_bridges": 42, "oxygens_on_one_Si": 12, "O_O_bonds": 0}, "structure_from_the_learned_potentials": {"cell_angstrom": [10.5, 10.5, 32.0], "elements": "O O Si O Si Si Si O O O O Si O O O O O O O Si O Si O Si O Si Si O O Si O Si O O O O O Si O O Si O Si Si O O Si O O O O Si Si O O O Si O Si O O O O O O O O Si O Si Si O Hf O O Hf O Hf O O Hf O Hf O O O O O Hf Hf O O Hf O O O O Hf O O Hf O O O O O O O Hf Hf O O O O Hf O Hf O Hf Hf O O Hf Hf Hf O O Hf O O Hf O Hf O O O O Hf O Hf O O O O O O O O Ce O Ce O Ce O Ce Ce O O O O O O O O O O O O O Ce O Ce Ce O Ce O O Ce Ce Ce", "tags": "011100011011011010010101011011011011110001000101111110110001100010011101221111111222212112211211212112111122122121222221122211212222211122112121111111111111111111111111111111111111", "positions_angstrom": [[1.367, 3.552, 9.377], [0.695, 5.002, 11.309], [6.849, 4.913, 9.899], [5.928, 10.361, 16.593], [2.68, 0.043, 7.582], [1.785, 3.06, 7.88], [7.221, 2.867, 6.265], [3.235, 8.792, 13.821], [8.958, 9.872, 11.395], [1.906, 1.447, 7.813], [7.626, 9.389, 14.761], [3.483, 7.85, 12.579], [5.672, 4.278, 8.968], [3.558, 0.689, 12.224], [4.855, 6.977, 12.841], [3.459, 10.0, 8.928], [4.974, 5.954, 19.27], [0.466, 3.497, 6.955], [2.461, 7.602, 8.907], [0.709, 1.393, 15.305], [6.526, 1.433, 5.864], [1.968, 0.958, 12.504], [8.234, 2.994, 7.618], [7.375, 9.7, 10.943], [9.153, 5.465, 6.888], [6.354, 6.924, 12.187], [8.431, 2.449, 14.53], [6.089, 9.77, 7.098], [5.584, 1.843, 18.197], [6.682, 0.097, 15.173], [8.081, 5.749, 9.206], [10.492, 9.305, 11.186], [5.563, 0.42, 14.025], [5.876, 3.805, 6.478], [8.367, 1.596, 22.862], [10.476, 7.735, 11.685], [6.143, 5.933, 10.932], [1.712, 3.747, 10.962], [10.291, 7.312, 8.201], [7.688, 7.738, 7.676], [4.943, 3.433, 7.789], [1.431, 2.323, 11.78], [8.811, 6.591, 8.008], [9.366, 3.856, 6.735], [3.839, 0.305, 6.434], [3.722, 8.463, 11.074], [5.399, 0.698, 6.83], [6.237, 0.183, 11.521], [7.91, 2.352, 13.007], [6.268, 4.429, 13.353], [2.306, 6.716, 12.466], [0.749, 6.349, 12.203], [6.788, 3.297, 12.326], [5.242, 8.067, 8.888], [7.392, 3.74, 10.889], [10.338, 6.041, 13.493], [3.756, 8.474, 9.459], [8.5, 3.417, 5.346], [6.584, 8.789, 8.265], [3.201, 4.161, 11.38], [0.156, 0.147, 16.141], [1.533, 9.385, 7.285], [3.312, 3.668, 7.578], [7.314, 9.8, 9.314], [10.03, 2.164, 14.479], [0.505, 9.265, 9.678], [5.182, 1.82, 8.021], [6.163, 0.317, 18.17], [5.396, 2.448, 12.176], [5.147, 0.877, 12.522], [1.046, 8.33, 8.464], [1.032, 10.234, 11.983], [8.435, 9.662, 25.12], [4.937, 0.597, 26.647], [6.943, 8.257, 11.491], [1.465, 0.217, 21.127], [1.373, 9.433, 22.922], [4.812, 5.44, 21.271], [8.485, 9.403, 23.008], [4.954, 9.4, 22.897], [10.153, 2.724, 22.526], [10.183, 5.53, 24.838], [1.431, 4.41, 25.124], [3.185, 0.274, 24.835], [3.184, 5.521, 24.829], [3.166, 4.086, 21.036], [10.185, 0.279, 24.827], [3.264, 1.328, 20.884], [1.453, 5.414, 21.317], [6.685, 6.997, 26.22], [1.433, 0.596, 26.648], [1.361, 6.902, 22.77], [4.877, 0.07, 21.172], [1.43, 3.038, 26.598], [3.129, 6.593, 21.064], [8.429, 3.943, 15.108], [4.93, 3.039, 26.602], [8.496, 5.383, 21.264], [3.183, 2.995, 24.642], [6.872, 9.13, 21.012], [6.648, 2.701, 22.502], [8.432, 5.849, 26.654], [6.494, 4.204, 17.194], [1.404, 4.134, 22.984], [4.14, 2.678, 14.709], [10.005, 1.331, 21.01], [10.184, 8.252, 24.641], [6.684, 8.25, 24.637], [6.704, 7.917, 22.584], [10.185, 7.0, 26.226], [4.934, 5.848, 26.643], [1.396, 5.345, 19.234], [10.185, 3.003, 24.64], [8.433, 4.133, 22.941], [3.185, 6.994, 26.217], [3.184, 8.247, 24.633], [10.186, 1.746, 26.222], [6.686, 0.278, 24.83], [6.685, 1.744, 26.225], [3.216, 2.701, 22.485], [1.953, 4.449, 14.225], [8.436, 0.596, 26.648], [1.434, 9.661, 25.119], [3.185, 1.744, 26.226], [10.203, 8.062, 22.453], [4.996, 4.124, 22.925], [8.434, 8.291, 26.594], [3.132, 8.029, 22.512], [4.934, 8.289, 26.591], [8.436, 3.038, 26.596], [4.934, 4.406, 25.123], [6.685, 5.525, 24.832], [8.435, 4.413, 25.126], [4.664, 5.361, 15.369], [5.974, 7.009, 17.066], [4.91, 6.88, 22.749], [1.436, 8.29, 26.592], [4.936, 9.66, 25.119], [4.936, 1.578, 22.714], [8.379, 0.147, 21.41], [1.436, 5.848, 26.649], [1.44, 1.63, 22.614], [6.679, 2.999, 24.645], [8.981, 6.556, 15.82], [3.042, 0.038, 16.63], [1.358, 2.503, 16.282], [10.14, 9.385, 20.844], [8.331, 5.497, 19.155], [7.434, 3.165, 18.689], [7.588, 1.44, 15.451], [10.158, 6.673, 18.384], [8.573, 8.249, 18.496], [9.963, 10.302, 18.274], [2.382, 6.858, 16.576], [9.102, 7.935, 14.157], [3.857, 5.687, 17.443], [10.194, 6.628, 20.844], [5.323, 9.843, 19.139], [10.488, 4.732, 17.264], [3.128, 3.626, 17.83], [1.17, 0.777, 19.106], [6.684, 1.243, 20.952], [9.489, 2.463, 18.332], [7.37, 6.687, 13.424], [8.507, 6.874, 22.727], [1.765, 0.962, 14.13], [6.702, 6.488, 21.064], [7.748, 0.453, 18.556], [10.218, 4.04, 20.97], [2.075, 8.912, 15.779], [0.622, 8.563, 17.815], [3.936, 4.413, 13.447], [3.818, 1.97, 16.566], [3.109, 9.352, 20.998], [6.846, 5.561, 15.526], [0.484, 8.556, 14.452], [6.802, 3.932, 20.842], [6.623, 7.556, 18.981], [0.192, 4.663, 15.214], [0.956, 3.202, 18.626]]}, "structure_after_r2SCAN": {"cell_angstrom": [10.5, 10.5, 32.0], "elements": "O O Si O Si Si Si O O O O Si O O O O O O O Si O Si O Si O Si Si O O Si O Si O O O O O Si O O Si O Si Si O O Si O O O O Si Si O O O Si O Si O O O O O O O O Si O Si Si O Hf O O Hf O Hf O O Hf O Hf O O O O O Hf Hf O O Hf O O O O Hf O O Hf O O O O O O O Hf Hf O O O O Hf O Hf O Hf Hf O O Hf Hf Hf O O Hf O O Hf O Hf O O O O Hf O Hf O O O O O O O O Ce O Ce O Ce O Ce Ce O O O O O O O O O O O O O Ce O Ce Ce O Ce O O Ce Ce Ce", "tags": "011100011011011010010101011011011011110001000101111110110001100010011101221111111222212112211211212112111122122121222221122211212222211122112121111111111111111111111111111111111111", "positions_angstrom": [[1.367, 3.552, 9.377], [0.786, 5.092, 11.264], [6.845, 4.922, 9.89], [6.407, 10.204, 16.602], [2.68, 0.043, 7.582], [1.785, 3.06, 7.88], [7.221, 2.867, 6.265], [3.326, 8.917, 13.756], [8.984, 9.872, 11.391], [1.906, 1.447, 7.813], [7.599, 9.387, 14.376], [3.56, 7.902, 12.58], [5.672, 4.278, 8.968], [3.62, 0.697, 12.171], [4.933, 7.028, 12.891], [3.459, 10.0, 8.928], [5.302, 6.515, 19.094], [0.466, 3.497, 6.955], [2.461, 7.602, 8.907], [0.826, 1.581, 15.213], [6.526, 1.433, 5.864], [2.049, 1.021, 12.456], [8.234, 2.994, 7.618], [7.402, 9.681, 10.945], [9.153, 5.465, 6.888], [6.408, 6.922, 12.153], [8.523, 2.473, 14.449], [6.089, 9.77, 7.098], [5.951, 2.137, 17.6], [6.823, 0.068, 15.071], [8.081, 5.749, 9.206], [10.53, 9.362, 11.187], [5.588, 0.569, 14.11], [5.876, 3.805, 6.478], [8.698, 2.34, 22.664], [10.586, 7.82, 11.768], [6.098, 5.901, 10.939], [1.776, 3.812, 10.924], [10.291, 7.312, 8.201], [7.688, 7.738, 7.676], [4.943, 3.433, 7.789], [1.526, 2.41, 11.782], [8.811, 6.591, 8.008], [9.366, 3.856, 6.735], [3.839, 0.305, 6.434], [3.762, 8.463, 11.066], [5.399, 0.698, 6.83], [6.275, 0.097, 11.633], [7.982, 2.408, 12.941], [6.282, 4.436, 13.307], [2.382, 6.761, 12.521], [0.826, 6.39, 12.22], [6.823, 3.317, 12.276], [5.242, 8.067, 8.888], [7.447, 3.769, 10.854], [10.328, 6.038, 13.427], [3.756, 8.474, 9.459], [8.5, 3.417, 5.346], [6.584, 8.789, 8.265], [3.271, 4.245, 11.274], [0.281, 0.331, 16.039], [1.533, 9.385, 7.285], [3.312, 3.668, 7.578], [7.314, 9.8, 9.314], [10.141, 2.311, 14.353], [0.505, 9.265, 9.678], [5.182, 1.82, 8.021], [6.458, 0.639, 17.97], [5.482, 2.432, 12.063], [5.188, 0.911, 12.55], [1.046, 8.33, 8.464], [1.064, 10.322, 11.947], [8.779, 10.4, 24.941], [5.281, 1.335, 26.469], [7.005, 8.189, 11.365], [1.825, 0.934, 20.996], [1.681, 10.166, 22.722], [5.227, 6.177, 21.137], [8.876, 10.144, 22.832], [5.246, 10.122, 22.749], [10.5, 3.485, 22.345], [10.526, 6.268, 24.66], [1.774, 5.149, 24.945], [3.529, 1.012, 24.657], [3.527, 6.259, 24.651], [3.571, 4.825, 20.893], [10.529, 1.017, 24.649], [3.555, 2.072, 20.706], [1.854, 6.15, 21.152], [7.028, 7.735, 26.042], [1.776, 1.334, 26.47], [1.723, 7.634, 22.598], [5.198, 0.755, 20.998], [1.774, 3.776, 26.42], [3.524, 7.33, 20.902], [8.402, 3.914, 15.141], [5.273, 3.777, 26.424], [8.822, 6.145, 21.076], [3.526, 3.733, 24.463], [7.142, 10.09, 20.985], [6.992, 3.481, 22.334], [8.776, 6.588, 26.476], [6.811, 4.714, 17.44], [1.731, 4.87, 22.785], [3.948, 2.675, 14.288], [10.368, 2.126, 20.791], [10.527, 8.99, 24.463], [7.027, 8.989, 24.459], [7.05, 8.709, 22.393], [10.528, 7.738, 26.048], [5.278, 6.586, 26.465], [1.897, 5.993, 19.071], [10.529, 3.741, 24.462], [8.804, 4.888, 22.746], [3.529, 7.732, 26.038], [3.528, 8.985, 24.454], [10.529, 2.484, 26.043], [7.029, 1.016, 24.652], [7.029, 2.482, 26.047], [3.574, 3.422, 22.313], [1.941, 4.631, 14.18], [8.779, 1.334, 26.469], [1.778, 10.399, 24.941], [3.528, 2.482, 26.048], [10.548, 8.781, 22.279], [5.346, 4.854, 22.777], [8.777, 9.029, 26.415], [3.502, 8.742, 22.358], [5.277, 9.027, 26.413], [8.78, 3.776, 26.417], [5.277, 5.144, 24.944], [7.029, 6.264, 24.653], [8.778, 5.151, 24.947], [4.656, 4.942, 15.605], [6.053, 7.234, 16.657], [5.31, 7.612, 22.592], [1.78, 9.028, 26.414], [5.279, 10.398, 24.941], [5.318, 2.303, 22.474], [8.715, 0.904, 21.242], [1.78, 6.587, 26.471], [1.774, 2.37, 22.451], [7.023, 3.737, 24.466], [8.907, 6.553, 15.71], [3.375, 0.439, 16.49], [1.452, 2.719, 16.164], [10.392, 10.115, 20.64], [8.721, 6.247, 18.978], [7.631, 3.416, 18.701], [7.826, 1.34, 15.336], [10.649, 7.169, 18.232], [8.978, 8.756, 18.049], [10.221, 10.697, 18.219], [2.668, 7.274, 16.561], [9.207, 7.981, 14.119], [3.87, 5.952, 17.544], [10.586, 7.344, 20.656], [5.53, 10.429, 19.058], [10.97, 5.18, 17.184], [3.199, 3.848, 17.882], [1.478, 1.352, 18.947], [7.06, 2.15, 20.644], [9.692, 2.901, 18.108], [7.469, 6.682, 13.338], [8.84, 7.616, 22.517], [1.826, 0.989, 14.075], [7.065, 7.353, 20.779], [7.994, 0.862, 18.518], [10.565, 4.764, 20.726], [2.294, 9.266, 15.744], [1.109, 9.074, 17.902], [3.908, 4.535, 13.363], [3.919, 2.432, 16.351], [3.452, 10.089, 20.863], [6.839, 5.592, 15.389], [0.583, 8.371, 14.79], [7.109, 4.769, 20.725], [7.035, 7.783, 18.447], [0.148, 4.728, 15.187], [1.112, 3.585, 18.662]]}, "run_times": ["melt and quench of 2 cells with the learned potential PET-MAD, 64 runs (180 atoms): 2,544 to 5,465 s each on 4 vCPUs (AMD EPYC, Intel Xeon).", "r²SCAN relaxation, 127 runs (180 atoms): 558 to 12,392 s each on 16 vCPUs (AMD EPYC, Intel Xeon).", "HSE06 single point, 4 runs (180 atoms): 775 to 987 s each on 16 vCPUs (AMD EPYC, Intel Xeon)."]}